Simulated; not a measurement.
{"formula": "Ti2VZnN", "space_group": "P4/mmm", "property": "electric field gradients and quadrupole couplings", "method": {"name": "r²SCAN", "program": "dft", "known_error": "In our tests on 74 crystals, none a known magnet or with a U, 83 quadrupole couplings lay typically 10% from the measured ones, but small ones can be far off, and in four salts with nearly degenerate d orbitals Fe's Mössbauer splittings were mostly 1.6 to 3 times too large."}, "notes": ["The gradients are for atoms at rest. Vzz is the tensor's principal value of largest size. A coupling is the size of eQVzz/h, for the isotope's tabulated quadrupole moment Q (Stone, IAEA, INDC(NDS)-0833, 2021).", "The gradients are those of the magnetic state, whose order, uneven filling of the orbitals or slight distortion can give a site a gradient or an asymmetry that the structure's symmetry forbids. Where it makes a site's atoms differ, the largest is given. An NQR line leaves out the hyperfine field of that order, which would split it."], "caution": "Some of these results are doubtful; see the notes after them.", "values": {"sites": {"Ti": {"Vzz_1e21_V_per_m2": -8.0, "asymmetry": 0.16, "isotope": "49Ti", "quadrupole_coupling_size_MHz": 47.8, "highest_NQR_line_MHz": 10.2}, "V": {"Vzz_1e21_V_per_m2": -10.2, "asymmetry": 0.0, "Vzz_axis": "along c (towards a neighbouring N)", "isotope": "51V", "quadrupole_coupling_size_MHz": 12.9, "highest_NQR_line_MHz": 2.76}, "Zn": {"Vzz_1e21_V_per_m2": -0.04, "asymmetry": 0.0, "isotope": "67Zn", "quadrupole_coupling_size_MHz": 0.13, "highest_NQR_line_MHz": 0.039}, "N": {"Vzz_1e21_V_per_m2": -0.89, "asymmetry": 0.0, "isotope": "14N", "quadrupole_coupling_size_MHz": 0.44, "highest_NQR_line_MHz": 0.33}}}, "structure": {"cell": {"a": 4.115, "c": 3.902}, "sites": [["Ti", "2e", 0, 0.5, 0.5], ["V", "1a", 0, 0, 0], ["Zn", "1c", 0.5, 0.5, 0], ["N", "1b", 0, 0, 0.5]], "relaxed_in": "r²SCAN", "starting_structure": "a calculated one from the Alexandria database"}, "ground_state": {"method": "r²SCAN", "program": "dft", "energy_above_hull_meV_per_atom": 40, "magnetic_order": "antiferromagnetic"}, "notes_on_the_results": {"notes": ["By Löwdin's projections, V's d orbitals hold 3.95 electrons, and dxy + dx²−y² − (dxz + dyz)/2 − dz² is +0.10, with z along the axis of Vzz. These counts move charge from anions to cations, so they compare only between sites with like neighbours, and to about 0.03 electron. A positive imbalance makes Vzz more positive, but uneven p orbitals, which aren't counted, often outweigh it.", "At Ti, Zn and N, a coarser mesh of k-points may change the gradient by up to a quarter, or by 0.04 × 10²¹ V/m² where it is small.", "The remaining notes are on the crystal's structure and ground state.", "Only some starts reach its moments, and DFT often gives such a metal moments that the real one lacks, so this one's may not be real."]}, "run_times": {"this_property": ["r²SCAN single point with electric field gradients, 2 runs (10 atoms, spin-polarised): 11 s (1,440 k-points) and 44 s (3,072 k-points) on 16 vCPUs.", "r²SCAN single point (10 atoms, 648 k-points, spin-polarised): 38 s on 4 vCPUs (Intel Xeon).", "Together these used 17 vCPU-minutes."]}}